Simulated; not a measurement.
{"formula": "CoSe", "space_group": "P4/nmm", "property": "orbital make-up of the electronic states", "method": {"name": "r²SCAN+rVV10, with Löwdin's projections of the states", "program": "our DFT code", "known_error": "In our tests on 61 crystals, our DFT code and VASP agreed within 0.05 eV on a centre and 1 point on a share nine times in ten, but another choice of orbitals often changes a share by 10 to 60% of itself, and typically moves a centre by 0.1 eV, or by 0.3 for an early metal's d and 0.7 for a metal's p."}, "notes": ["Our DFT code projects the states on free atoms' orbitals, made orthogonal by Löwdin's method, and our own script averages over energy, so counts and shares are approximate.", "A shell's centre is the mean energy of the middle 80% of its filled states, over all its element's atoms, and its marks are the means around their 10% and 90% points. Its count includes its share of the bonds, so a formally empty shell has one too.", "Energies are from the Fermi level, and states are counted down to −12 eV, or −17 for Se 4p. A shell may have gaps between its marks, so its centre is a mean and needn't be a level. Weight in a distant band can pull a mark far out, and the centre too.", "Densities of states are of both spins, and are converged to about 5%, except beside narrow peaks and in dips. Those at the Fermi level are averaged over about 0.1 eV, so beside a steep edge they take in its tail.", "The rest of the states lies in shells that aren't named, such as most elements' outer s, or in no orbital, as between the atoms. Most metals' empty p shells aren't projected on, so their neighbours' counts and shares take in part of that weight.", "These states are calculated without spin–orbit coupling, which would split Se 4p.", "The remaining notes are on the crystal's structure and ground state.", "Without a U, r²SCAN+rVV10 can turn an insulating sulfide or selenide with moments into a metal, as r²SCAN did GaV₄S₈ in our tests, though most such metals had no gap in HSE06 either.", "r²SCAN+rVV10 can give a metal moments that are too large, or that the real one lacks, and can choose the wrong order.", "r²SCAN puts the magnetic metals Cr, Fe and Co too low in energy beside many of their compounds, so this crystal's energy above the hull may be too high."], "caution": "The crystal's structure or ground state is in some doubt; see the notes after the results.", "structure": {"origin_choice": 2, "cell": {"a": 3.672, "c": 5.452}, "sites": [["Co", "2a", 0.75, 0.25, 0], ["Se", "2c", 0.25, 0.25, 0.2668]], "relaxed_in": "r²SCAN+rVV10", "starting_structure": "a calculated one from the Open Quantum Materials Database"}, "values": {"filled_shells": {"Co 3d": {"electrons_per_atom": 7.7, "centre_eV": -2.55, "lower_mark_eV": -4.8, "upper_mark_eV": -0.7}, "Se 4p": {"electrons_per_atom": 4.5, "centre_eV": -4.27, "lower_mark_eV": -6.1, "upper_mark_eV": -1.4}}, "states_at_the_fermi_level_per_eV_per_atom": 0.73, "mean_states_per_eV_per_atom_in_ranges_from_the_fermi_level": {"−1.5 to 0 eV": 0.96, "−0.3 to 0 eV": 0.88, "0 to 0.3 eV": 0.63, "0 to 1.5 eV": 0.88}, "shares_at_the_fermi_level_percent": {"Co 3d": 63, "Se 4p": 31, "the rest": 6}, "states_at_the_fermi_level_per_eV_per_atom_of_its_element": {"Co 3d": 0.92, "Se 4p": 0.46}}, "ground_state": {"method": "r²SCAN+rVV10", "program": "our DFT code", "energy_above_hull_meV_per_atom": 106, "magnetic_order": "antiferromagnetic"}, "notes_on_the_results": {"notes": ["Within 1.5 eV of the Fermi level the density of states, per eV and atom and averaged over about 0.1 eV, is highest (2.44) at −1.35 eV. It stays above half of that from −1.53 to −1.18 eV. Within 1.5 eV of the Fermi level it is lowest (0.31) at −0.70 eV.", "The remaining notes are on the crystal's structure and ground state.", "Another structure of this formula, one built by analogy with a form of MnSe, in space group F-43m, lies 73 meV per atom below the crystal.", "Another structure of this formula, one from the Materials Project in space group P6_3/mmc, lies 39 meV per atom below the crystal."]}, "run_times": {"this_property": ["Our DFT code, r²SCAN+rVV10 single point with density of states (8 atoms, 8×8×8 k-mesh, 14×14×14 k-mesh for the density of states, spin-polarised): 54 s on 16 vCPUs (AMD EPYC)."]}}